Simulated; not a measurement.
{"formula": "Ag2MnSnTe4", "space_group": "I-42m", "property": "lattice thermal conductivity", "of": {"temperature_K": 300}, "method": {"name": "the phonons' Boltzmann equation with three-phonon, four-phonon and isotope scattering but none by spins, and wave-like tunnelling between branches, on forces from r²SCAN+rVV10", "program": "The DFT code, phono3py 4.13 and FourPhonon 1.3, with our own scripts for the force constants", "known_error": "In our test of r²SCAN near 300 K on 7 crystals with such strongly damped phonons, it was typically a factor of 1.4 from the measured value, and mostly too low. None of those was a metal or a magnet, or held hydrogen."}, "notes": ["The crystal is taken as perfectly ordered, and any mixing of its elements on one kind of site, as in a solid solution, would usually lower the conductivity, and greatly if their masses differ widely.", "The conductivity is a mean over directions, for the perfect lattice as it is at 0 K, whether or not that survives to this temperature.", "The strongest bonds set the cubic forces' share, which says little of a loosely held atom.", "The carriers' medians are weighted by the heat that each mode carries, and that of the free path needn't be the product of the other two. These medians follow whichever modes still carry the heat, so more scattering can raise them.", "Branches are counted from the lowest at each wavevector.", "The phonons' mesh has 1,210 wavevectors, and a listed mode's share of the heat is that of all its equivalent wavevectors together. The modes nearest Γ also stand for the longer waves that the mesh misses, so their shares, and those of the lowest frequencies, depend on the mesh. The four-phonon rates are sampled at random, so the lifetime and share of a mode that is scattered mostly that way can be far off.", "Tunnelling between branches is in the conductivity, and is left out of the shares of the heat and of the medians.", "The heat capacity and the diffusivity too are the vibrations' alone.", "Wavevectors q are in the reciprocal axes of the conventional cell.", "The values leave out spin–orbit coupling.", "The remaining notes are on the crystal's structure and ground state.", "The ground state's band edges weren't searched for again with spin–orbit coupling, so its gap with that may be too wide. The ground state's two gaps alone don't show whether spin–orbit coupling has inverted the bands.", "Without a U, the gap in r²SCAN+rVV10 of a compound with moments on an open d shell can be several times too narrow.", "With spin–orbit coupling a gap in r²SCAN+rVV10 is usually too narrow, unless the bands are inverted, so it needn't be nearer the real one than the gap without.", "r²SCAN+rVV10 can choose the wrong magnetic order, or give one to a crystal that really has none."], "caution": "Some of these results are doubtful; see the notes after them.", "structure": {"cell": {"a": 6.328, "c": 12.926}, "sites": [["Ag", "4d", 0, 0.5, 0.25], ["Mn", "2a", 0, 0, 0], ["Sn", "2b", 0, 0, 0.5], ["Te", "8i", 0.2464, 0.2464, 0.1252]], "relaxed_in": "r²SCAN+rVV10", "starting_structure": "a calculated one from the Materials Project"}, "values": {"conductivity_W_per_m_K": 1.0, "conductivity_by_axis_W_per_m_K": {"a": 1.1, "b": 1.1, "c": 0.88}, "isotopically_pure_conductivity_W_per_m_K": 1.0, "conductivity_in_100_nm_grains_W_per_m_K": 0.72, "conductivity_by_axis_within_one_100_nm_grain_W_per_m_K": {"a": 0.78, "b": 0.78, "c": 0.61}, "frequency_below_which_heat_is_carried_in_100_nm_grains_cm-1": {"50%": 30, "90%": 76}, "percent_of_heat_by_the_lowest_three_branches_in_100_nm_grains": 51, "lattice_thermal_diffusivity_mm2_per_s": 0.81, "isochoric_heat_capacity_MJ_per_m3_K": 1.25, "heat_carriers": {"median_free_path_nm": 27, "median_speed_km_per_s": 1.4, "median_lifetime_ps": 15, "percent_of_heat_capacity_that_carries_half_the_heat": 0.72}, "frequency_below_which_heat_is_carried_cm-1": {"50%": 21, "90%": 68}, "percent_of_heat_by_frequency_cm-1": {"0 to 10": 16, "10 to 20": 31, "20 to 30": 17, "30 to 40": 12, "40 to 50": 7, "50 to 60": 4, "60 to 70": 4, "70 to 80": 4, "80 to 90": 2, "over 90": 4}, "percent_of_heat_by_branch": {"1": 24, "2": 25, "3": 16, "4": 4, "5": 5, "6": 6, "7 to 24": 21}, "modes_that_carry_the_most_heat": [{"branch": 3, "at": "q = (1/11, 0, 0)", "equivalent_wavevectors": 4, "frequency_cm-1": 14, "speed_km_per_s": 2.9, "lifetime_ps": 50, "percent_of_heat": 4.4}, {"branch": 1, "at": "q = (1/11, 0, 0)", "equivalent_wavevectors": 4, "frequency_cm-1": 8, "speed_km_per_s": 1.6, "lifetime_ps": 160, "percent_of_heat": 4.3}, {"branch": 2, "at": "q = (1/11, 0, 0)", "equivalent_wavevectors": 4, "frequency_cm-1": 8, "speed_km_per_s": 1.6, "lifetime_ps": 150, "percent_of_heat": 4.1}, {"branch": 1, "at": "q = (1/11, 0, 1/5)", "equivalent_wavevectors": 8, "frequency_cm-1": 8, "speed_km_per_s": 1.1, "lifetime_ps": 170, "percent_of_heat": 3.7}, {"branch": 3, "at": "q = (0, 0, 1/5)", "equivalent_wavevectors": 2, "frequency_cm-1": 16, "speed_km_per_s": 3.1, "lifetime_ps": 55, "percent_of_heat": 2.9}, {"branch": 2, "at": "q = (1/11, 1/11, 0)", "equivalent_wavevectors": 4, "frequency_cm-1": 12, "speed_km_per_s": 1.7, "lifetime_ps": 98, "percent_of_heat": 2.5}, {"branch": 2, "at": "q = (1/11, 0, 1/5)", "equivalent_wavevectors": 8, "frequency_cm-1": 12, "speed_km_per_s": 1.5, "lifetime_ps": 58, "percent_of_heat": 2.5}, {"branch": 3, "at": "q = (1/11, 0, 1/5)", "equivalent_wavevectors": 8, "frequency_cm-1": 22, "speed_km_per_s": 2.9, "lifetime_ps": 15, "percent_of_heat": 2.2}], "heat_capacity_weighted_anharmonic_linewidth_percent_of_frequency": 5.0, "cubic_forces_at_classical_thermal_displacements_percent_of_harmonic": 24, "four_phonon_percent_of_heat_carrying_phonons_scattering": 33, "tunnelling_percent_of_conductivity": 10}, "ground_state": {"method": "r²SCAN+rVV10", "program": "dft", "energy_above_hull_meV_per_atom": 44, "magnetic_order": "antiferromagnetic"}, "notes_on_the_results": {"notes": ["The force constants were fitted to the forces in 68 randomly displaced supercells, without the long-range forces of Born charges, which couldn't be calculated.", "The forces are those of the antiferromagnetic state that was calculated, at 0 K. Its spins then have less symmetry than the crystal, so the fit averages the force constants over their domains, and misses the harmonic forces by 0.9%. Heat that the spins carry is left out, and so is their scattering of phonons. That scattering would lower the lattice's part, above all where the spins are disordered. In our test at 300 K, MnF₂, MnO and MnTe, and NiO and Fe₂O₃ with a U, came out at 0.7 to 1.4 times their measured conductivities, but Cr₂O₃ at 3.4 times.", "The conductivity would be 53% higher without four-phonon scattering, and 1% lower in the relaxation-time approximation.", "Our own correction for the longest sound waves, which phono3py's mesh samples poorly, gives 13% of the conductivity.", "The grains' walls are taken to scatter every phonon. The conductivity in grains includes 0.10 W/(m K) of tunnelling, which was calculated again with the walls' scattering added to the modes' widths. The values by axis within one grain include tunnelling.", "Tunnelling isn't calculated again for the mean values without four-phonon scattering and with one isotope of each element, but is held at 0.10 W/(m K).", "By the fitted force constants, the lowest optical mode at Γ is 28 cm⁻¹, moving the atoms mostly perpendicular to c, with 48% of its kinetic energy on Te, 32% on Ag, 10% on Sn and 10% on Mn; and the lowest mode of the waves that double the cell, at q = (1/2, 1/2, 0), is 19 cm⁻¹, moving the atoms mostly perpendicular to c, with 54% of its kinetic energy on Ag and 46% on Te. Under 40 cm⁻¹ the fit can be off by tens of cm⁻¹, and can hide a weak instability. A mode can be low because its atoms are heavy, so these shares needn't show which atom is held most loosely.", "At 300 K its phonons are strongly damped. Heat then also shifts their frequencies, which is left out, and can change the value by a third or more.", "A separate calculation of its harmonic spectrum, by frozen waves, found no imaginary mode at its own wavevectors."]}, "run_times": {"this_property": ["Drawing of randomly displaced supercells: 1 s on 4 vCPUs (Intel Xeon).", "r²SCAN+rVV10 single point, 72 runs (spin-polarised): from 41 s (48 atoms, 2×2×2 k-mesh) to 4.8 min (80 atoms, 2×2×2 k-mesh) on 16 vCPUs, summing to 2.0 h.", "PBEsol+U single point, 4 runs (16 atoms, spin-polarised): from 13 s (12 k-points, light settings) to 24 s (25 k-points) on 4 vCPUs (AMD EPYC), summing to 76 s.", "PBEsol+U single point (16 atoms, 192 k-points, spin-polarised): 48 s on 16 vCPUs (AMD EPYC).", "PBEsol+U search for the lowest filling of the orbitals, 2 runs (16 atoms, 9 k-points, spin-polarised, light settings): 15 to 39 s each on 4 vCPUs (AMD EPYC).", "PBEsol+U relaxation (16 atoms, 100 k-points, spin-polarised, 5 steps): 51 s on 16 vCPUs (AMD EPYC).", "PBEsol+U single point with band energies, 2 runs (16 atoms, 192 k-points, spin-polarised): 51 s (bands at 5 k-points) and 2.0 min (bands at 142 k-points) on 16 vCPUs (AMD EPYC).", "phono3py and FourPhonon, phonon Boltzmann transport with three-phonon scattering and randomly sampled four-phonon processes, after a fit of force constants to given forces (8 atoms, 1,210 three-phonon q-points): 2.3 min on 16 vCPUs (AMD EPYC).", "Together these used 34 vCPU-hours."]}}